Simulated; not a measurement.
{"material": "amorphous B₀.₈Y₀.₂O₁.₅ on GaN", "family": "amorphous insulators on GaN and silicon carbide", "design": {"channel": "GaN", "host": "B", "guest": "Y", "share": 0.2, "nitrogen": 0}, "what": "one cell of amorphous B₀.₈Y₀.₂O₁.₅", "formula": "Y10B40O75", "method": "Quenched from the melt with the learned potential PET-MAD, which also gave the vibrations, and relaxed with its cell in r²SCAN (our DFT code). The gap with vibrations is from one snapshot, so its difference from the gap at rest is noisy. A gap is at Γ. It passes over one filled level for every 20 anions, and up to as many empty ones that are spread over fewer than ten atoms. The optical permittivity is from r²SCAN in VASP.", "check_against_measurements": {"summary": "Barriers for holes were compared with 18 photoemission values from three groups, mostly of simple oxides on GaN. A change of insulator within one group's values was 0.63 eV off, against 1.03 eV for predicting no change, but among the metal oxides alone it was hardly better than predicting no change. Barriers for electrons failed the same check (1.6 eV off, no better than no change), and oxynitrides, the interface's own dipole and the other properties are unchecked.", "properties": {"barrier for holes": {"bar": "missed, with an error in a change of 0.63 eV, where 0.5 was allowed and predicting no change gives 1.03", "least_change_taken_as_resolved": "0.65 eV"}}, "failed": {"barrier for electrons": "an error in a change of 1.63 eV, against a bar of 0.50 and 1.60 for predicting no change"}}, "known_limit": "Against 12 measured cases on GaN and SiC, ten of this method's conduction edges were within about 0.8 eV, as often high as low. MgO's was about 3 eV too low, and that of an oxide of Al and Ti 1.5 eV too high. So a change in the barrier for electrons between insulators was no better than predicting none.", "caveats": ["By our own rule, a cell is partly crystallised if its cations' strongest Bragg peak is over half a perfect crystal's. Glassy ones have 0.15 to 0.4 of it, and some lie between.", "The hybrid's gaps of these glasses can miss those of real films by about 2 eV either way. Silica's is 9.9 eV against a measured 8.9 (Afanas'ev and Stesmans, 2000), and MgO's barriers on GaN are 2.3 eV for holes and 0.1 for electrons, against a measured 1.2 and 2.8 (Supardan and colleagues, 2019)."], "quench_ps": 15.0, "partly_crystallised": false, "density_g_cm3": 2.668, "optical_permittivity_zz": 2.506, "gap_ev": {"r2scan": 5.389, "hse06": 6.514, "dielectric_dependent_pbe0": 8.759, "dielectric_dependent_pbe0_with_vibrations": 8.378}, "cations": {"B": {"anions_around": 3.175, "median_bond_angstrom": 1.384}, "Y": {"anions_around": 7.2, "median_bond_angstrom": 2.367}}, "largest_force_left_ev_angstrom": 0.045, "structure_from_learned_potential": {"lattice_angstrom": [[11.72, 0.0, 0.0], [0.0, 11.72, 0.0], [0.0, 0.0, 11.72]], "sites_fractional": [["B", 0.1181, 0.0345, 0.7259], ["O", 0.8452, 0.5391, 0.3549], ["O", 0.3601, 0.4757, 0.8954], ["O", 0.5838, 0.9135, 0.0213], ["B", 0.5704, 0.6071, 0.4879], ["O", 0.3736, 0.9863, 0.7418], ["O", 0.5059, 0.5874, 0.582], ["B", 0.522, 0.616, 0.0711], ["O", 0.1028, 0.6733, 0.904], ["Y", 0.6482, 0.0454, 0.1409], ["B", 0.8014, 0.7776, 0.4561], ["O", 0.9563, 0.2044, 0.4793], ["O", 0.1977, 0.0095, 0.3601], ["B", 0.4757, 0.0588, 0.4866], ["O", 0.521, 0.1662, 0.5105], ["B", 0.7294, 0.5425, 0.3613], ["O", 0.0326, 0.0645, 0.6485], ["O", 0.0908, 0.5823, 0.3048], ["O", 0.3436, 0.8657, 0.3874], ["O", 0.0251, 0.9555, 0.0427], ["O", 0.7316, 0.7951, 0.3654], ["B", 0.1151, 0.462, 0.6956], ["O", 0.1796, 0.1843, 0.007], ["Y", 0.332, 0.5203, 0.5376], ["O", 0.0997, 0.1914, 0.3382], ["B", 0.9142, 0.9363, 0.0168], ["O", 0.6308, 0.5676, 0.0393], ["O", 0.4833, 0.5522, 0.1737], ["B", 0.6934, 0.8905, 0.312], ["O", 0.2347, 0.6916, 0.2074], ["B", 0.7928, 0.3461, 0.8953], ["B", 0.9838, 0.7666, 0.5475], ["O", 0.5603, 0.0423, 0.8079], ["B", 0.7467, 0.2083, 0.3398], ["B", 0.8181, 0.7386, 0.6534], ["O", 0.3709, 0.2706, 0.0098], ["B", 0.2764, 0.2333, 0.9356], ["B", 0.7221, 0.6396, 0.0286], ["O", 0.3267, 0.4059, 0.7052], ["O", 0.1793, 0.5096, 0.7944], ["B", 0.309, 0.9757, 0.3878], ["B", 0.9697, 0.9879, 0.592], ["B", 0.0328, 0.2602, 0.4103], ["O", 0.3007, 0.6648, 0.8498], ["O", 0.9216, 0.353, 0.1246], ["B", 0.0812, 0.6227, 0.007], ["O", 0.3175, 0.1311, 0.1477], ["B", 0.2089, 0.1325, 0.105], ["O", 0.2118, 0.1044, 0.7204], ["B", 0.8553, 0.2729, 0.1686], ["O", 0.3783, 0.0648, 0.4189], ["O", 0.8786, 0.9143, 0.9114], ["O", 0.2265, 0.3239, 0.8703], ["O", 0.8297, 0.2684, 0.2845], ["Y", 0.9962, 0.8075, 0.8035], ["O", 0.671, 0.5491, 0.4637], ["B", 0.1439, 0.0928, 0.3038], ["O", 0.5302, 0.8554, 0.7467], ["B", 0.8707, 0.9542, 0.2174], ["O", 0.6675, 0.538, 0.2623], ["O", 0.5183, 0.964, 0.5303], ["O", 0.1447, 0.704, 0.7194], ["B", 0.576, 0.4886, 0.2089], ["O", 0.5777, 0.3704, 0.1995], ["B", 0.0679, 0.9553, 0.1551], ["O", 0.1086, 0.9471, 0.7973], ["B", 0.4137, 0.3326, 0.6726], ["B", 0.3693, 0.5902, 0.91], ["O", 0.0434, 0.3719, 0.4096], ["O", 0.0973, 0.7239, 0.5235], ["O", 0.7799, 0.976, 0.2899], ["O", 0.8009, 0.7797, 0.7573], ["O", 0.0623, 0.6999, 0.0984], ["O", 0.7183, 0.0919, 0.9564], ["O", 0.5285, 0.6946, 0.4202], ["O", 0.4411, 0.6365, 0.9857], ["O", 0.7491, 0.7644, 0.561], ["O", 0.4835, 0.276, 0.7356], ["O", 0.6898, 0.7516, 0.9867], ["O", 0.9809, 0.9571, 0.2446], ["O", 0.9172, 0.7683, 0.4439], ["Y", 0.4251, 0.7387, 0.277], ["B", 0.4876, 0.9634, 0.765], ["O", 0.682, 0.327, 0.9057], ["Y", 0.4597, 0.7995, 0.5767], ["B", 0.4018, 0.1874, 0.0862], ["B", 0.4794, 0.2674, 0.478], ["O", 0.8818, 0.0202, 0.523], ["O", 0.4188, 0.3383, 0.5502], ["O", 0.8065, 0.1822, 0.1069], ["Y", 0.6912, 0.9098, 0.8573], ["Y", 0.5422, 0.2118, 0.8938], ["O", 0.3371, 0.1384, 0.8736], ["O", 0.8599, 0.4347, 0.8781], ["O", 0.1467, 0.5056, 0.5917], ["O", 0.2932, 0.703, 0.5827], ["O", 0.2923, 0.5837, 0.3626], ["O", 0.8333, 0.9373, 0.1063], ["O", 0.8278, 0.6217, 0.0636], ["O", 0.0664, 0.5117, 0.0259], ["O", 0.037, 0.387, 0.7208], ["B", 0.1476, 0.757, 0.1579], ["B", 0.8709, 0.1289, 0.4811], ["O", 0.1298, 0.075, 0.1782], ["O", 0.1523, 0.8692, 0.1738], ["Y", 0.0241, 0.3594, 0.9076], ["O", 0.4943, 0.3178, 0.3723], ["B", 0.3074, 0.0761, 0.7802], ["O", 0.6381, 0.1979, 0.2896], ["B", 0.1905, 0.6384, 0.815], ["B", 0.6, 0.8031, 0.046], ["B", 0.282, 0.4235, 0.8224], ["B", 0.5676, 0.2946, 0.2853], ["O", 0.924, 0.6844, 0.6291], ["O", 0.764, 0.1561, 0.4399], ["O", 0.8648, 0.2359, 0.9164], ["O", 0.5113, 0.1556, 0.0898], ["O", 0.9873, 0.8729, 0.6117], ["B", 0.1809, 0.7101, 0.6076], ["O", 0.5909, 0.9089, 0.2683], ["Y", 0.9385, 0.5329, 0.1753], ["O", 0.5392, 0.7377, 0.1205], ["B", 0.2029, 0.6124, 0.2959], ["B", 0.7973, 0.17, 0.9862], ["Y", 0.0043, 0.5385, 0.4673]]}, "structure_after_r2scan": {"lattice_angstrom": [[11.31, 0.186, 0.115], [0.186, 11.029, 0.399], [0.115, 0.399, 12.598]], "sites_fractional": [["B", 0.0941, 0.0491, 0.7487], ["O", 0.8371, 0.5577, 0.3459], ["O", 0.3995, 0.4557, 0.8331], ["O", 0.5684, 0.9147, 0.0283], ["B", 0.5529, 0.575, 0.4894], ["O", 0.3628, 0.9931, 0.7568], ["O", 0.515, 0.5841, 0.5923], ["B", 0.4972, 0.5889, 0.0767], ["O", 0.1045, 0.6224, 0.8889], ["Y", 0.6471, 0.0404, 0.1352], ["B", 0.7728, 0.7807, 0.4975], ["O", 0.9914, 0.2077, 0.4539], ["O", 0.1975, 0.0156, 0.3383], ["B", 0.4677, 0.0346, 0.4809], ["O", 0.5259, 0.14, 0.4992], ["B", 0.719, 0.5656, 0.3595], ["O", 0.0101, 0.0884, 0.6729], ["O", 0.0597, 0.637, 0.272], ["O", 0.348, 0.8567, 0.3451], ["O", 0.0234, 0.957, 0.0494], ["O", 0.6952, 0.8015, 0.416], ["B", 0.1051, 0.4703, 0.6874], ["O", 0.1739, 0.202, 0.0007], ["Y", 0.3195, 0.5217, 0.5299], ["O", 0.1185, 0.2209, 0.3038], ["B", 0.9136, 0.9197, 0.0326], ["O", 0.6322, 0.5515, 0.0852], ["O", 0.4716, 0.5315, 0.1814], ["B", 0.692, 0.8727, 0.3224], ["O", 0.2547, 0.677, 0.2102], ["B", 0.7853, 0.3818, 0.9023], ["B", 0.9676, 0.7763, 0.5799], ["O", 0.5512, 0.051, 0.8219], ["B", 0.7728, 0.1941, 0.3201], ["B", 0.8017, 0.7398, 0.683], ["O", 0.3705, 0.2882, 0.9953], ["B", 0.2735, 0.2486, 0.9298], ["B", 0.7232, 0.6326, 0.0582], ["O", 0.3258, 0.3671, 0.6806], ["O", 0.2124, 0.5204, 0.7459], ["B", 0.3114, 0.9685, 0.3632], ["B", 0.955, 0.0106, 0.615], ["B", 0.0409, 0.2796, 0.3712], ["O", 0.3129, 0.6504, 0.8562], ["O", 0.9445, 0.3334, 0.1076], ["B", 0.1189, 0.6159, 0.0009], ["O", 0.3155, 0.1482, 0.1367], ["B", 0.2044, 0.1485, 0.0962], ["O", 0.1905, 0.1212, 0.7474], ["B", 0.8792, 0.2443, 0.1478], ["O", 0.3796, 0.0533, 0.407], ["O", 0.8757, 0.8884, 0.939], ["O", 0.2245, 0.3439, 0.8612], ["O", 0.869, 0.2191, 0.2571], ["Y", 0.9861, 0.7933, 0.8172], ["O", 0.6698, 0.5515, 0.4613], ["B", 0.1489, 0.1069, 0.2799], ["O", 0.5262, 0.8523, 0.78], ["B", 0.8747, 0.9327, 0.2209], ["O", 0.6425, 0.5914, 0.2738], ["O", 0.4936, 0.9287, 0.5342], ["O", 0.156, 0.7274, 0.729], ["B", 0.5968, 0.5075, 0.2021], ["O", 0.6376, 0.3849, 0.2228], ["B", 0.0743, 0.953, 0.1513], ["O", 0.0811, 0.9525, 0.8153], ["B", 0.433, 0.3149, 0.6478], ["B", 0.3881, 0.5552, 0.8936], ["O", 0.022, 0.4001, 0.3566], ["O", 0.087, 0.7402, 0.5494], ["O", 0.788, 0.9492, 0.2979], ["O", 0.7844, 0.7833, 0.7778], ["O", 0.153, 0.7201, 0.0429], ["O", 0.7165, 0.1004, 0.9506], ["O", 0.4639, 0.5932, 0.4164], ["O", 0.4473, 0.555, 0.9848], ["O", 0.7227, 0.7631, 0.5989], ["O", 0.5176, 0.2692, 0.7069], ["O", 0.6758, 0.7379, 0.0002], ["O", 0.989, 0.9427, 0.2389], ["O", 0.8938, 0.7739, 0.4838], ["Y", 0.4514, 0.7192, 0.276], ["B", 0.4788, 0.9687, 0.7866], ["O", 0.6703, 0.3648, 0.8996], ["Y", 0.4758, 0.7736, 0.6338], ["B", 0.4044, 0.2071, 0.0775], ["B", 0.4935, 0.2543, 0.4644], ["O", 0.8773, 0.0517, 0.5389], ["O", 0.4368, 0.3315, 0.5331], ["O", 0.8142, 0.1683, 0.0896], ["Y", 0.6881, 0.9145, 0.878], ["Y", 0.5354, 0.2424, 0.8765], ["O", 0.3358, 0.1518, 0.8733], ["O", 0.8534, 0.4766, 0.9044], ["O", 0.1207, 0.4911, 0.5803], ["O", 0.2934, 0.7101, 0.5878], ["O", 0.214, 0.5792, 0.3864], ["O", 0.8313, 0.9157, 0.1203], ["O", 0.8305, 0.6202, 0.0948], ["O", 0.0842, 0.5146, 0.0545], ["O", 0.0254, 0.4193, 0.7483], ["B", 0.1901, 0.7575, 0.1375], ["B", 0.8872, 0.1548, 0.4744], ["O", 0.1234, 0.0878, 0.1669], ["O", 0.1729, 0.8717, 0.1648], ["Y", 0.025, 0.3848, 0.9239], ["O", 0.5121, 0.3078, 0.3636], ["B", 0.2949, 0.0881, 0.793], ["O", 0.6602, 0.1812, 0.2785], ["B", 0.2037, 0.6324, 0.8063], ["B", 0.573, 0.7933, 0.0423], ["B", 0.2954, 0.4159, 0.7835], ["B", 0.596, 0.2935, 0.287], ["O", 0.9139, 0.6887, 0.6609], ["O", 0.7821, 0.1916, 0.426], ["O", 0.8596, 0.2603, 0.9154], ["O", 0.5188, 0.1788, 0.0895], ["O", 0.9685, 0.8873, 0.6364], ["B", 0.1802, 0.7285, 0.6204], ["O", 0.6013, 0.8744, 0.2557], ["Y", 0.9489, 0.506, 0.1932], ["O", 0.4877, 0.724, 0.0901], ["B", 0.1787, 0.6293, 0.2909], ["B", 0.7985, 0.1773, 0.9779], ["Y", 0.0121, 0.5714, 0.4428]]}, "run_times": ["r²SCAN and HSE06 on the channel's crystal in our DFT code (4 atoms): 11 s on 16 vCPUs (Intel Xeon).", "melt, quench and vibrations of the glass with PET-MAD, 6 runs (125 atoms): 1,165 to 4,901 s each on 4 vCPUs (AMD EPYC, Intel Xeon).", "r²SCAN relaxation of the glass in our DFT code, 6 runs (125 atoms): 415 to 744 s each on 16 vCPUs (AMD EPYC, Intel Xeon).", "levels of the glass in our DFT code, once with HSE06 and twice with dielectric-dependent PBE0, 6 runs (125 atoms): 225 to 675 s each on 16 vCPUs (AMD EPYC, Intel Xeon).", "melt and quench of the insulator on the channel with PET-MAD, 10 runs (302 atoms): 1,506 to 2,390 s each on 16 vCPUs (AMD EPYC).", "r²SCAN relaxation of the stack in our DFT code, 10 runs (392 atoms): 441 to 1,393 s each on 16 vCPUs (AMD EPYC, Intel Xeon)."]}